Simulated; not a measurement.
{"material": "amorphous Mo₇₆Fe₁₅N₉", "nominal_atomic_percent": {"Fe": 15.0, "Mo": 76.0, "N": 9.0}, "how_its_cells_were_made": "The learned potential PET-OMat-S 1.0 cooled 6 melts of about 100 atoms (starting temperature 3100 to 3500 K) at 69 to 230 K/ps, with its pressure corrected to DFT's, to 45% of their starting temperature, and then to 300 K in a few ps. VASP, in r²SCAN at one k-point, with collinear spin from a ferromagnetic start, then relaxed each glass's atoms and volume at 0 K. Springs keep nitrogen atoms from pairing while a cell is hot, so a real melt might lose that nitrogen as gas. So fast a quench leaves more disorder than a real glass has, and the composition may really crystallise or unmix.", "cell": "Number 2 of 6. One cell's values scatter about the glass's.", "atoms_in_the_cell": {"Fe": 15, "Mo": 77, "N": 10}, "structure": {"method": "A learned potential's quench, relaxed in r²SCAN by VASP.", "cubic_cell_side_angstrom": 11.377, "positions_angstrom": {"Fe": [[7.6, 3.35, 3.27], [8.26, 5.93, 1.69], [9.84, 3.59, 9.54], [8.69, 10.76, 11.01], [7.49, 4.62, 8.4], [2.2, 3.05, 7.59], [8.44, 7.53, 11.12], [7.11, 11.27, 9.19], [4.71, 10.51, 9.1], [1.15, 7.37, 7.75], [3.55, 8.05, 8.27], [3.63, 8.11, 1.22], [7.05, 6.88, 9.36], [4.05, 6.78, 3.09], [10.57, 8.41, 11.19]], "Mo": [[9.61, 4.6, 6.97], [3.14, 5.39, 8.06], [9.88, 6.83, 8.75], [4.02, 0.51, 4.44], [10.75, 9.2, 3.78], [1.76, 0.59, 6.53], [7.93, 6.77, 6.72], [3.12, 9.98, 10.95], [8.2, 11.18, 6.85], [5.39, 4.6, 10.18], [6.18, 9.02, 10.67], [10.59, 0.08, 5.54], [6.2, 10.14, 5.06], [4.12, 2.15, 0.67], [4.05, 4.77, 1.41], [6.81, 1.62, 5.2], [3.67, 2.79, 5.56], [8.06, 7.78, 3.96], [9.54, 2.76, 5.1], [8.38, 1.14, 1.71], [3.95, 9.8, 6.45], [1.29, 9.13, 1.47], [7.04, 4.34, 5.72], [9.16, 8.95, 6.06], [4.52, 5.25, 5.33], [8.03, 5.03, 10.7], [8.36, 10.68, 3.81], [5.41, 0.67, 7.17], [5.29, 3.35, 7.47], [10.58, 5.72, 11.31], [9.79, 0.63, 8.8], [5.48, 6.24, 7.59], [7.95, 2.29, 7.77], [10.52, 10.87, 1.65], [0.1, 4.68, 3.48], [1.08, 9.28, 5.78], [10.43, 1.64, 0.0], [2.55, 4.81, 3.67], [1.08, 3.54, 1.07], [6.08, 6.78, 0.89], [4.16, 6.85, 10.44], [8.04, 2.07, 10.56], [10.92, 9.51, 7.88], [0.53, 4.88, 8.89], [6.3, 5.68, 3.26], [11.04, 2.42, 7.3], [3.33, 1.41, 9.14], [9.0, 5.32, 4.17], [8.68, 9.14, 9.05], [3.37, 9.11, 3.78], [6.11, 0.77, 2.77], [0.81, 1.99, 9.6], [8.25, 9.15, 1.59], [0.1, 10.57, 10.35], [5.69, 1.95, 9.86], [1.29, 11.17, 3.55], [1.32, 5.0, 6.1], [1.6, 0.71, 0.71], [1.02, 2.46, 4.97], [1.52, 7.5, 10.26], [6.48, 3.54, 1.06], [2.65, 2.21, 2.78], [5.85, 9.01, 2.5], [10.65, 6.89, 5.5], [3.72, 10.9, 1.85], [2.7, 4.11, 10.44], [9.5, 3.76, 1.3], [6.04, 0.04, 0.29], [5.64, 7.67, 5.17], [10.41, 6.94, 2.25], [6.33, 9.05, 7.7], [2.98, 7.21, 5.83], [5.14, 3.16, 3.43], [11.1, 1.88, 2.73], [1.33, 7.19, 3.74], [2.03, 9.94, 8.54], [1.85, 6.21, 1.22]], "N": [[2.54, 10.59, 5.1], [11.19, 5.94, 7.26], [5.32, 7.86, 9.09], [9.23, 2.54, 2.99], [10.56, 8.85, 1.71], [1.91, 0.15, 10.07], [1.1, 5.32, 10.87], [3.95, 3.48, 8.98], [8.74, 0.87, 5.1], [3.5, 11.31, 7.77]]}}, "density": {"method": "The volume that VASP's r²SCAN gave after the learned potential's quench.", "known_error": "Against 31 measured amorphous metals it was 3% high on average, and its root-mean-square error in a change was 9%.", "g_per_cm3": 9.43}}